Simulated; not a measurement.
{"film": "amorphous In–Ga–Zn oxide (In:Ga:Zn = 4:1:1)", "defect": "one added H", "method": "Plane-wave PAW DFT in VASP 6.6.1, with the potentials In_d, Ga_d_GW, Zn, O and H, at 450 eV, in a periodic amorphous cell of about 72 metal atoms, made self-consistent at the one k-point (¼, ¼, ¼). Each run begins with a rough one in PBEsol, which in a charged cell gives a BRMIX warning, as it starts from neutral atoms. Every run is a single point at a structure that r²SCAN relaxed in our DFT code, in a cell that a learned potential had quenched. A defect's structure is a minimum from a search about one site. It needn't be the lowest there, nor its charge the stable one. The cell has one defect for about 100 O, and a uniform background cancels any charge. Its O are matched to the perfect film's by the least movement, which also names any vacant site, and a distance from the defect is from the nearest of that site and its H. r²SCAN and LAK are meta-GGAs, and HSE06 is a screened hybrid. A quadrupole coupling, as NMR sees it, is C_Q = eQV_zz/h, where V_zz is the largest principal value in size of the electric field gradient at the nucleus, with the atoms at rest and no spin. η is that tensor's asymmetry, from 0 to 1, and near 1 the sign of C_Q means little. Q is 2.85783 for ²H, −25.58 for ¹⁷O, 772 for ¹¹⁵In, 107 for ⁷¹Ga and 122 for ⁶⁷Zn, in mb (Pyykkö, Mol. Phys. 116, 1328, 2018), the last good to 8%. The cores are frozen, so their polarisation is left out. The atoms described are any H, any hydroxyl's O, the nearest metal to any H on metal and, where electrons are trapped, the nearby metal or pair of metals whose spheres gain most s electrons in r²SCAN. Beside an H, those must also match the metals that hold the electrons in our DFT code. If that leaves no O or no metal, the most changed one is added, which is that within 4 Å whose 1s level the defect moves most, up or down. In, Ga and Zn count as bonded to O within 2.65, 2.35 and 2.5 Å, and to H within 2.45, 2.2 and 2.25, and H to O within 1.3.", "film's_making": "The film is modelled by 7 cubic, periodic and stoichiometric cells of 174 atoms, with no surface and no hydrogen of their own. A learned potential cooled each from a melt, at 10 K/ps from 1,900 to 700 K, at no pressure. 1 more of this film's cells was dropped for beginning to crystallise. r²SCAN relaxed the cells to zero pressure, though a cube keeps a shear stress of about 1 GPa, and aged them: it put a vacancy (neutral, and +2) or a proton at each O, or a hydride beside each metal atom, relaxed, undid that and relaxed again, and kept any form that was over 0.04 eV lower with no O–O or metal–metal bond. A wider search can still find lower ones. A sputtered or ALD film isn't made so, and its structure may differ.", "known_errors": "Against PySCF's r²SCAN with all electrons in 11 small molecules, the gradients at In, Ga and Zn were on average 10 to 12% too small with the usual potentials, and 2 to 4% with semicore ones, which free the next s and p shells. With either they were about 4% too small at O, and 3% too large at H. In four cells of amorphous InGaZnO₄, semicore potentials raised In's by 10%, Ga's by 9% and Zn's by 4%. No value here is corrected for that. In five defects' cells with the usual potentials, a cutoff of 600 eV or four k-points moved an element's in r²SCAN by under 1% on average. No larger cell was tried, and no second code has repeated a film.", "lab_check": "Against seven measured couplings of Zn, Ga and O in crystalline oxides and hydroxides, r²SCAN's median miss was 20%, which misses our bar of 15%, LAK's 20% and HSE06's 18%. r²SCAN's were 20 to 26% too small at three Ga, 43% at the one Zn, and up to 17% too large at three O. With semicore potentials, which we tried afterwards, its median miss was 18%. We found none at In or H, or in a film.", "series": "Quadrupole couplings: added H atoms in amorphous In–Ga–Zn oxide (In:Ga:Zn = 4:1:1)", "cell": {"name": "cell 7, site 164", "atoms_with_no_defect": "In48 Ga12 Zn12 O102", "side_Å": 13.24, "film's_density_g/cm³": 6.37}, "charge": "−1", "hydrogen_is": "a hydroxyl", "atoms_within_4_Å_of_the_defect_or_described_below,_by_their_numbers_in_this_cell,_xyz_in_Å": "H 174: 0.00 0.00 0.00; O 119: 0.63 -0.43 0.60; Zn 60: -1.25 1.19 -1.72; In 2: 0.82 2.27 -0.50; O 128: -2.46 0.38 -0.26; Zn 63: 0.04 -1.98 1.83; O 75: -1.77 -1.16 1.84; In 36: 2.42 -1.43 -0.31; O 164: -1.40 -0.69 -2.47; O 78: 1.69 -0.95 -2.24; In 13: -2.33 -1.74 -0.60; In 27: 1.40 0.52 2.57; In 15: -2.32 0.85 1.90; O 72: 1.11 2.42 1.62; O 108: -1.57 2.69 1.04; O 155: 1.38 -3.04 0.76; Ga 58: 0.21 -0.83 -3.32; O 136: 3.12 -0.21 1.48; O 168: -0.63 1.15 3.41; O 99: 0.98 -1.35 3.41; O 115: -1.31 -3.68 -0.69; O 96: 2.93 2.61 -0.69", "about_this_form": ["In r²SCAN this form's highest filled level lies over the conduction edge or within 0.3 eV of it, so in a larger cell the band may take its electrons.", "Its H is bonded as at charge +1, and metals nearby trap the two further electrons. Except in Ga-rich films with no In, such forms nearly always lie over their site's form at +1 in HSE06, even with the Fermi level at the conduction edge."], "nuclei": [{"nucleus": "²H of atom 174", "is": "a hydroxyl's H", "neighbours_(and_how_many_O_each_metal_has)": "nearest O at 0.969 and 2.51 Å; its O has Zn at 2.07 Å (5 O), In at 2.25 Å (6 O), In at 2.31 Å (6 O)", "C_Q_MHz": {"r²SCAN": 0.286, "LAK": 0.286, "HSE06": 0.288}, "η": {"r²SCAN": 0.01, "LAK": 0.02, "HSE06": 0.02}}, {"nucleus": "¹⁷O of atom 119", "is": "a hydroxyl's O", "neighbours_(and_how_many_O_each_metal_has)": "Zn at 2.07 Å (5 O), In at 2.25 Å (6 O), In at 2.31 Å (6 O); H at 0.969 Å", "from_the_defect_Å": 0.97, "in_the_perfect_film": "In at 2.23 Å (6 O), In at 2.23 Å (6 O), In at 2.23 Å (6 O)", "moved_from_there_Å": 0.62, "in_the_perfect_film_in_r²SCAN": {"C_Q_MHz": 3.34, "η": 0.86}, "C_Q_MHz": {"r²SCAN": -6.69, "LAK": -6.89, "HSE06": -6.69}, "η": {"r²SCAN": 0.22, "LAK": 0.22, "HSE06": 0.26}}, {"nucleus": "¹¹⁵In of atom 2", "is": "a metal with a share of the trapped electrons", "neighbours": "O at 2.10, 2.14 and 2.15 Å; nearest metal Zn at 2.63 Å", "from_the_defect_Å": 2.47, "in_the_perfect_film": "O at 2.13, 2.15, 2.18, 2.19, 2.23 and 2.53 Å; nearest metal Zn at 3.18 Å", "moved_from_there_Å": 0.19, "s_electrons_gained_in_r²SCAN": 0.21, "in_the_perfect_film_in_r²SCAN": {"C_Q_MHz": 169, "η": 0.73}, "C_Q_MHz": {"r²SCAN": -331, "LAK": -345, "HSE06": -359}, "η": {"r²SCAN": 0.34, "LAK": 0.32, "HSE06": 0.33}}], "other_atoms_within_4_Å": {"columns": "the atom (and its neighbours), its distance from the defect in Å, C_Q in MHz in the perfect film in r²SCAN, the same here in r²SCAN, LAK and HSE06, and η here in r²SCAN", "rows": ["Zn 60 (3 O, was 4 O) 2.43 -26.7 18.0 18.7 18.9 0.63", "O 128 (In2GaZn) 2.51 -1.91 -1.79 -1.77 -1.91 0.84", "Zn 63 (5 O, was 4 O) 2.70 19.6 8.6 8.8 8.5 0.57", "O 75 (In3Zn) 2.80 3.28 3.67 3.49 3.84 0.17", "In 36 (6 O) 2.83 177 193 190 204 0.59", "O 164 (In2GaZn) 2.92 -3.11 -2.46 -2.28 -2.65 0.19", "O 78 (In2Ga) 2.96 4.69 4.90 4.62 5.13 0.61", "In 13 (6 O) 2.97 181 189 185 199 0.78", "In 27 (6 O) 2.97 138 -154 -153 -163 0.41", "In 15 (6 O) 3.11 -247 -206 -204 -216 0.03", "O 72 (In4) 3.12 1.65 1.86 1.78 1.93 0.92", "O 108 (In3, was In4) 3.28 -3.13 3.86 3.70 4.06 0.98", "O 155 (In2GaZn) 3.42 2.94 2.58 2.38 2.80 0.26", "Ga 58 (4 O) 3.43 11.4 10.9 11.0 11.4 0.60", "O 136 (In4) 3.46 1.60 -1.82 -1.75 -1.87 0.95", "O 168 (In3Ga) 3.65 -3.22 -2.96 -2.84 -3.02 0.30", "O 99 (InZn3) 3.79 3.47 3.17 2.97 3.31 0.59", "O 115 (In4) 3.96 -2.67 -2.84 -2.66 -3.01 0.34", "O 96 (In3) 3.98 5.68 5.17 4.80 5.48 0.69"]}, "run_times": ["r²SCAN ground state, with core levels and field gradients, in VASP, 2 runs (174 to 175 atoms): 529 to 749 s each on 16 vCPUs (AMD EPYC, Intel Xeon).", "LAK ground state, with core levels and field gradients, in VASP (175 atoms): 847 s on 16 vCPUs (AMD EPYC).", "HSE06 ground state, with core levels and field gradients, in VASP (175 atoms): 3,239 s on 16 vCPUs (Intel Xeon)."]}